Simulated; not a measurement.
{"formula": "RbCoF3", "space_group": "Pm-3m", "property": "relaxed structure and ground state", "method": {"name": "r²SCANh", "program": "dft", "in_general": "The crystal is relaxed with density functional theory in a plane-wave PAW code, using r²SCANh, a hybrid of r²SCAN with a tenth of exact exchange, with spin. DFT starts from a learned potential's guess (PET-MAD or PET-OMat) where that lies near the starting structure, and from the starting structure too where the guess goes far. A few collinear magnetic orders are tried wherever a moment survives, and the relaxation keeps the starting symmetry unless such an order lowers it. All this is at 0 K, for perfectly ordered crystals, without zero-point energy, spin–orbit coupling, a Hubbard U or long-range dispersion forces. Here r²SCAN relaxes each crystal first and searches its magnetic orders. r²SCANh then relaxes it again on a coarser k-mesh, and its energy is corrected to the usual mesh by the change that r²SCAN shows between the two. That leaves an error of about 2 meV per atom in an insulator, and up to 20 in a metal. Where both functionals give a crystal no moments and a gap of over 0.15 eV, and r²SCAN shows that the coarser mesh displaces its structure, that is corrected in the same way.", "caveats": ["The hcp Co that was compared keeps the crystal's symmetry. In our tests in HSE06, a state of its d orbitals with lower symmetry lay up to 0.11 eV per atom below that, though still above fcc Co."]}, "notes": ["The hcp Co that was compared keeps the crystal's symmetry. In our tests in HSE06, a state of its d orbitals with lower symmetry lay up to 0.11 eV per atom below that, though still above fcc Co."], "caution": "Some of these results are doubtful; see the notes after them.", "structure": {"cell": {"a": 4.106}, "sites": [["Rb", "1a", 0, 0, 0], ["Co", "1b", 0.5, 0.5, 0.5], ["F", "3c", 0, 0.5, 0.5]], "relaxed_in": "r²SCANh", "starting_structure": "a calculated one from the Materials Cloud three-dimensional crystals database, as copied in the data set Massive Atomic Diversity", "before_relaxation": {"space_group": "Pm-3m", "cell": {"a": 4.081}, "sites": [["Rb", "1a", 0, 0, 0], ["Co", "1b", 0.5, 0.5, 0.5], ["F", "3c", 0, 0.5, 0.5]]}}, "values": {"volume_Å3_per_atom": 13.85, "density_g_per_cm3": 4.83, "formation_energy_eV_per_atom": -2.771, "band_gap_eV": 3.83, "least_direct_gap_eV": 3.85, "magnetic_order": "antiferromagnetic", "net_spin_moment_μB_per_formula_unit": 0.0, "largest_atomic_spin_moment_μB": 2.64}, "notes_on_the_results": {"notes": ["Relaxed RbCoF₃: space group Pm-3m, 5 atoms in the primitive cell, 13.85 Å³ per atom, 4.83 g/cm³", "Neighbours: Rb has 12 F at 2.90 Å [RbF₁₂ cuboctahedron]. Co has 6 F at 2.05 Å [CoF₆ octahedron]. F has 2 Co at 2.05 Å (180° apart) and 4 Rb at 2.90 Å. The shortest Rb–Co distance is 3.56 Å.", "Formation energy: −2.771 eV per atom, from bcc Rb (space group Im-3m), ferromagnetic fcc Co (space group Fm-3m; r²SCANh puts this form 136 meV per atom lower than hcp Co) and F₂ molecules.", "Magnetism: undecided, since a lower state was reached whose orders weren't searched. The results here are for the lowest of those that were, which is antiferromagnetic, with no net moment. That doubt is from r²SCAN's search. Spins are opposed in all of the Co–Co pairs at 4.11 Å and in none at 5.81 Å. The spins form alternating (111) layers, 2.4 Å apart. The pairs that F bridges at over 140° are Co–F–Co at 4.11 Å (180°), all opposed. The moments within atomic spheres, whose radii are about 0.4 of each atom's shortest bond and so grow with it, are Co ±2.64 μB. This order is the lowest that a search in r²SCAN found from 18 collinear starts. When r²SCAN's parallel spins are started again from other bonds or larger moments, they lead to a lower state than before, on which r²SCANh wasn't run. So a lower state may have been missed, and no energy between orders is given.", "r²SCAN had relaxed the crystal to 13.89 Å³ per atom.", "Band gap (r²SCANh): 3.83 eV, indirect. The least direct gap is 3.85 eV. That is in the zone of the magnetic cell, which is twice as large as the crystal's primitive cell and folds its bands. That is from a start with the d or f orbitals filled another way, which ends 91 meV per atom below the usual start, with no atom moved. On this structure r²SCAN's gap is 1.87 eV, and direct."], "on_the_method": {"caveats": ["This order is the lowest that a search in r²SCAN found from 18 collinear starts. When r²SCAN's parallel spins are started again from other bonds or larger moments, they lead to a lower state than before, on which r²SCANh wasn't run. So a lower state may have been missed, and no energy between orders is given."]}}, "run_times": {"this_calculation": ["r²SCAN single point, 20 runs (spin-polarised): from 7 s (5 atoms, 128 k-points) to 45 s (20 atoms, 64 k-points, light settings) on 4 vCPUs, summing to 6.1 min.", "r²SCAN relaxation (5 atoms, 9×9×9 k-mesh, spin-polarised, 5 steps): 33 s on 4 vCPUs (Intel Xeon).", "r²SCAN relaxation (10 atoms, 300 k-points, spin-polarised, 7 steps): 31 s on 16 vCPUs (AMD EPYC).", "r²SCAN single point, 15 runs: from 4 s (10 atoms, 98 k-points, spin-polarised, light settings) to 36 s (10 atoms, 4×4×4 k-mesh, spin-polarised) on 4 vCPUs, summing to 3.6 min.", "r²SCAN relaxation, 3 runs (spin-polarised): from 7 s to 14 s (both of those: 5 atoms, 128 k-points, 5 steps) on 4 vCPUs, summing to 30 s.", "r²SCAN relaxation, 4 runs (10 atoms, spin-polarised): from 7 s (4×4×4 k-mesh, 5 steps) to 32 s (300 k-points, 2 steps) on 16 vCPUs, summing to 90 s.", "r²SCANh single point, 2 runs (spin-polarised): 9 s (5 atoms, 128 k-points) and 19 s (10 atoms, 4×4×4 k-mesh) on 16 vCPUs (AMD EPYC).", "PBEsol+U single point, 6 runs (spin-polarised): from 2 s (5 atoms, 32 k-points) to 12 s (10 atoms, 16 k-points) on 4 vCPUs, summing to 50 s.", "PBEsol+U search for the lowest filling of the orbitals, 3 runs (spin-polarised, light settings): from 3 s (5 atoms, 32 k-points) to 74 s (10 atoms, 16 k-points) on 4 vCPUs, summing to 82 s.", "r²SCANh single point, 4 runs (spin-polarised): from 28 s to 97 s (both of those: 10 atoms, 4×4×4 k-mesh) on 16 vCPUs, summing to 3.2 min.", "r²SCANh relaxation, 2 runs (spin-polarised, 4 steps): 19 s (5 atoms, 128 k-points) and 73 s (10 atoms, 4×4×4 k-mesh) on 16 vCPUs (AMD EPYC).", "r²SCAN single point with band energies (10 atoms, 7×7×7 k-mesh, bands at 61 k-points, spin-polarised): 8 s on 16 vCPUs (Intel Xeon).", "r²SCAN single point with band energies (10 atoms, 7×7×7 k-mesh, bands at 19 k-points, spin-polarised): 26 s on 4 vCPUs (Intel Xeon).", "Together these used 2.9 vCPU-hours."]}}